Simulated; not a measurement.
{"formula": "Hg4ZnTe5", "space_group": "R3m", "property": "dielectric response", "method": {"name": "r²SCAN perturbation theory for the field, and r²SCAN+rVV10 finite displacements for the vibrations, at 0 K", "program": "dft", "known_error": "In our tests against measurements, in r²SCAN, electronic permittivities were typically 5% off (81 crystals)."}, "notes": ["HSE06, or a U, can also open a gap in a crystal that is really a metal, and an insulator's response then doesn't apply to it."], "caution": "The crystal's structure or ground state is in some doubt; see the notes after the results.", "values": {"static_permittivity": null, "electronic_permittivity": null, "ionic_permittivity": null, "refractive_index": null, "principal_refractive_indices": null, "birefringence": null, "reflectance_below_the_gap": null, "electronic_polarisability_Å3_per_formula_unit": null, "static_permittivity_tensor": null, "electronic_permittivity_tensor": null, "born_charges_e": null, "infrared_active_frequencies_cm-1": null, "permittivity_that_each_adds": null, "other_optical_frequencies_cm-1": null, "highest_polar_longitudinal_frequency_cm-1": null}, "structure": {"cell": {"a": 4.548, "c": 55.91}, "sites": [["Hg", "3a", 0, 0, 0], ["Hg", "3a", 0, 0, 0.1967], ["Hg", "3a", 0, 0, 0.4015], ["Hg", "3a", 0, 0, 0.5984], ["Zn", "3a", 0, 0, 0.7998], ["Te", "3a", 0, 0, 0.1462], ["Te", "3a", 0, 0, 0.3513], ["Te", "3a", 0, 0, 0.5482], ["Te", "3a", 0, 0, 0.7527], ["Te", "3a", 0, 0, 0.9497]], "relaxed_in": "r²SCAN+rVV10", "starting_structure": "a calculated one from the Materials Project"}, "ground_state": {"method": "r²SCAN+rVV10", "program": "dft", "energy_above_hull_meV_per_atom": 14, "magnetic_order": "none"}, "notes_on_the_results": {"notes": ["No permittivity is given. In r²SCAN+rVV10 the crystal has no gap, so it screens a steady field completely.", "The crystal has no gap in r²SCAN+rVV10, and a separate run found one of 0.23 eV in HSE06. Band gap in HSE06, with spin–orbit coupling: none, or under 0.05 eV, against 0.23 eV without it.", "The remaining notes are on the crystal's structure and ground state.", "The ground state's bands, in r²SCAN+rVV10, touch or overlap only slightly, and that functional can close a real gap."]}}